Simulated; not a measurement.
{"formula": "Sr2InNpS6", "space_group": "P2_1/c", "property": "Mössbauer parameters", "of": {"nucleus": "237Np"}, "method": {"name": "r²SCAN+rVV10", "program": "dft", "known_error": "In our tests its isomer shifts missed 6 measured ones by 6 mm/s on average, of a range of 92."}, "notes": ["The parameters are for atoms at rest. They are calculated with harder PAW data than usual. Velocities are for the γ ray of 59.54 keV. The coupling is eQVzz, for the ground level's tabulated quadrupole moment Q of +3886 mb (Stone, IAEA, INDC(NDS)-0833, 2021).", "The isomer shift is against NpAl₂, from the density at the nucleus by a straight line that is fitted to the measured shifts of 6 sites. So few sites, of which only one is in a metal, make the known error itself unsure. The one of Np(VI) was missed by 16 mm/s when it was left out of the fit. We haven't compared this nucleus's calculated couplings with measured ones.", "Spin–orbit coupling is left out, which can move the gradients at and beside In and Np. In our tests it moved some heavy elements' by next to nothing, and Bi's in Bi₂Se₃ by over half.", "The gradients are those of the magnetic state, whose order, uneven filling of the orbitals or slight distortion can give a site a gradient or an asymmetry that the structure's symmetry forbids.", "The remaining notes are on the crystal's structure and ground state.", "A partly filled 5f shell has several states in r²SCAN, and a calculation can end in one that is up to 0.1 eV per atom above the lowest, with another gap and another ranking of the magnetic orders.", "The ground state's moments on neptunium are the spins alone, without the orbital moments that spin–orbit coupling brings. The real moments on neptunium, and their order, may be quite different, or they may vanish.", "r²SCAN puts the filled 5f levels of neptunium too high and the empty ones too low, so the real gap may be much wider than r²SCAN's.", "With spin–orbit coupling a gap in r²SCAN+rVV10 is usually too narrow, so it needn't be nearer the real one than the gap without.", "r²SCAN+rVV10 can choose the wrong magnetic order, or give one to a crystal that really has none."], "values": {"sites": {"Np": {"isomer_shift_mm_per_s": -21, "quadrupole_coupling_mm_per_s": null}}}, "structure": {"cell": {"a": 6.773, "b": 7.304, "c": 11.894, "beta": 123.8}, "sites": [["Sr", "4e", 0.2174, 0.0854, 0.747], ["In", "2a", 0, 0, 0], ["Np", "2d", 0.5, 0, 0.5], ["S", "4e", 0.1359, 0.1913, 0.4465], ["S", "4e", 0.2614, 0.6943, 0.446], ["S", "4e", 0.3585, 0.0277, 0.2492]], "relaxed_in": "r²SCAN+rVV10", "starting_structure": "a calculated one from the Alexandria database"}, "ground_state": {"method": "r²SCAN+rVV10", "program": "dft", "energy_above_hull_meV_per_atom": 77, "magnetic_order": "ferromagnetic"}, "notes_on_the_results": {"notes": ["At Np the calculation gives a quadrupole coupling eQVzz of +8.93 mm/s, from Vzz = +4.56 at 63° to its shortest bond (to S) and η = 0.64, with Vzz in 10²¹ V/m².", "No quadrupole coupling is given as a value, since the f shell may be partly filled, and this calculation can't be relied on for which of its orbitals are filled.", "No hyperfine field is given, since at Np it usually comes mostly from the 5f electrons' orbital moment, which needs spin–orbit coupling."]}, "run_times": {"this_property": ["r²SCAN+rVV10 single point with electric field gradients (20 atoms, 96 k-points, spin-polarised, 800 eV cutoff): 15 min on 32 vCPUs (Intel Xeon)."]}}